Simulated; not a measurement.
{"formula": "ErMo2Al4", "space_group": "I4/mmm", "property": "electric field gradients and quadrupole couplings", "method": {"name": "r²SCAN", "program": "our DFT code", "known_error": "In our tests on 74 crystals, 83 quadrupole couplings of various elements lay typically 10% from the measured ones, and within 25% four times in five, though small ones can be far off."}, "notes": ["The gradients are for atoms at rest. Vzz is the tensor's principal value of largest size. A coupling is the size of eQVzz/h, for the isotope's tabulated quadrupole moment Q (Stone, IAEA, INDC(NDS)-0833, 2021).", "In our tests on five metals of lanthanides with 4f in the core, each relaxed in both codes, our DFT code's and VASP's gradients at atoms other than the lanthanide and Pt differed by up to a quarter, and small ones and their asymmetries by more.", "Any hyperfine field from the 4f moments of Er is left out.", "The remaining notes are on the crystal's structure and ground state.", "Er is calculated as trivalent, with its 4f electrons held in the core, so their moment and levels are left out. Its PAW file is pslibrary's, regenerated with an added f projector that was set by agreement with VASP."], "caution": "Some of these results are doubtful; see the notes after them.", "values": {"sites": {"Er": {"Vzz_1e21_V_per_m2": null}, "Mo": {"Vzz_1e21_V_per_m2": -11.5, "asymmetry": 0.0, "isotope": "95Mo", "quadrupole_coupling_size_MHz": 6.09, "highest_NQR_line_MHz": 1.83}, "Al": {"Vzz_1e21_V_per_m2": -3.0, "asymmetry": 0.26, "Vzz_axis": "at right angles to c", "isotope": "27Al", "quadrupole_coupling_size_MHz": 10.6, "highest_NQR_line_MHz": 3.15}}}, "structure": {"cell": {"a": 6.69, "c": 5.324}, "sites": [["Er", "2a", 0, 0, 0], ["Mo", "4d", 0, 0.5, 0.25], ["Al", "8h", 0.3059, 0.3059, 0]], "relaxed_in": "r²SCAN", "starting_structure": "a calculated one from the Materials Project"}, "ground_state": {"method": "r²SCAN", "program": "our DFT code", "energy_above_hull_meV_per_atom": 3, "magnetic_order_without_4f_moments": "none"}, "notes_on_the_results": {"notes": ["In 10²¹ V/m², Vzz comes out as +4.06 (asymmetry 0.00) at Er. That isn't given as a value, since the 4f electrons are frozen as a round shell, which leaves out their own gradient.", "By Löwdin's projections, Al's p orbital along the axis of Vzz holds 0.85 electrons, and the two across it 0.72 each on average. These counts move charge from anions to cations, so they compare only between sites with like neighbours, and to about 0.03 electron. In our tests an imbalance of under 0.2 electron followed the gradient poorly.", "At Mo, a coarser mesh of k-points may change the gradient by up to a quarter, or by 0.04 × 10²¹ V/m² where it is small."]}, "run_times": {"this_property": ["Our DFT code, r²SCAN single point with electric field gradients (7 atoms, 16×16×16 k-mesh): 8 s on 16 vCPUs (AMD EPYC).", "Our DFT code, r²SCAN single point with electric field gradients (7 atoms, 1,536 k-points): 14 s on 4 vCPUs (AMD EPYC).", "Our DFT code, r²SCAN single point (7 atoms, 720 k-points): 12 s on 4 vCPUs (AMD EPYC).", "Together these used 3.9 vCPU-minutes."]}}